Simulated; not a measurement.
{"formula": "PdPtF6", "space_group": "P2_1/c", "property": "electric field gradients and quadrupole couplings", "method": {"name": "r²SCAN", "program": "dft", "known_error": "In our tests on 74 crystals, none a known magnet or with a U, 83 quadrupole couplings lay typically 10% from the measured ones, but small ones can be far off, and in four salts with nearly degenerate d orbitals Fe's Mössbauer splittings were mostly 1.6 to 3 times too large."}, "notes": ["The gradients are for atoms at rest. Vzz is the tensor's principal value of largest size. A site's number counts its element's sites in the structure's order.", "Spin–orbit coupling is left out, which can move the gradients at and beside Pt. In our tests it moved some heavy elements' by next to nothing, and Bi's in Bi₂Se₃ by over half.", "The gradients are those of the magnetic state, whose order, uneven filling of the orbitals or slight distortion can give a site a gradient or an asymmetry that the structure's symmetry forbids. Where it makes a site's atoms differ, the largest is given.", "The remaining notes are on the crystal's structure and ground state.", "r²SCAN can choose the wrong magnetic order, or give one to a crystal that really has none."], "caution": "Some of these results are doubtful; see the notes after them.", "values": {"sites": {"Pd": {"Vzz_1e21_V_per_m2": null}, "Pt": {"Vzz_1e21_V_per_m2": null}, "F1": {"Vzz_1e21_V_per_m2": 22.2, "asymmetry": 0.35, "Vzz_axis": "towards a neighbouring Pt"}, "F2": {"Vzz_1e21_V_per_m2": 22.2, "asymmetry": 0.34, "Vzz_axis": "towards a neighbouring Pt"}, "F3": {"Vzz_1e21_V_per_m2": 22.2, "asymmetry": 0.34, "Vzz_axis": "towards a neighbouring Pt"}}}, "structure": {"cell": {"a": 5.101, "b": 5.581, "c": 9.1, "beta": 123.21}, "sites": [["Pd", "2a", 0, 0, 0], ["Pt", "2d", 0.5, 0, 0.5], ["F", "4e", 0.1112, 0.165, 0.4284], ["F", "4e", 0.2836, 0.6931, 0.4306], ["F", "4e", 0.4106, 0.0458, 0.2642]], "relaxed_in": "r²SCAN", "starting_structure": "a calculated one from the Alexandria database"}, "ground_state": {"method": "r²SCAN", "program": "dft", "energy_above_hull_meV_per_atom": 11, "magnetic_order": "ferromagnetic"}, "notes_on_the_results": {"notes": ["In 10²¹ V/m², Vzz comes out as −1.46 (asymmetry 0.61) at Pd and −1.63 (asymmetry 0.43) at Pt. That isn't given as a value, since it's what is left of large parts that cancel, on which our codes have disagreed.", "By Löwdin's projections, F1's p orbital along the axis of Vzz holds 1.65 electrons, and the two across it 1.96 each on average; F2's p orbital along the axis of Vzz holds 1.65 electrons, and the two across it 1.96 each on average; F3's p orbital along the axis of Vzz holds 1.65 electrons, and the two across it 1.96 each on average. These counts move charge from anions to cations, so they compare only between sites with like neighbours, and to about 0.03 electron. In our tests such counts followed large changes of a gradient, but not always those of about 10%.", "The remaining notes are on the crystal's structure and ground state.", "The crystal lies 11 meV per atom above another structure of this formula, a measured one (COD 1538920) in space group R-3.", "Without a U, the gap in r²SCAN of a compound with moments on an open d shell can be several times too narrow."]}, "run_times": {"this_property": ["r²SCAN single point with electric field gradients (16 atoms, 180 k-points, spin-polarised): 27 s on 16 vCPUs (AMD EPYC).", "r²SCAN single point (16 atoms, 180 k-points, spin-polarised): 26 s on 16 vCPUs (AMD EPYC).", "Together these used 14 vCPU-minutes."]}}